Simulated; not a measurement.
{"material": "amorphous SiSnO₄ on Ga₂AsSb", "family": "amorphous insulators on silicon, germanium and other cubic channels", "design": {"channel": "Ga2AsSb", "host": "Sn", "guest": "Si", "share": 0.5, "nitrogen": 0}, "what": "one cell of amorphous SiSnO₄", "formula": "Sn19O76Si19", "method": "Quenched from the melt with the learned potential PET-MAD, which also gave the vibrations, and relaxed with its cell in r²SCAN (our DFT code). The gap with vibrations is from one snapshot, so its difference from the gap at rest is noisy. A gap is at Γ. It passes over one filled level for every 20 anions, and up to as many empty ones that are spread over fewer than ten atoms. The optical permittivity is from r²SCAN in VASP.", "check_against_measurements": {"summary": "This method failed its check, against internal photoemission from one group on 12 channels and photoemission from seven groups on silicon. Between channels, a change in the insulator's conduction edge over the channel's valence edge was 0.68 eV off (root mean square), where 0.5 was allowed and predicting no change gives 0.70. A change of insulator was 0.69 eV off for electrons, against 0.64, and 0.87 for holes, against 0.92. Without silica, both were about twice as far off as predicting no change. Against internal photoemission, the conduction edges of insulators other than silica lay 0.5 eV too low on silicon, on average, and 0.5 eV too high on germanium. Barriers for holes were 0.7 eV too high on average, and Al₂O₃'s and HfO₂'s on silicon 0.9 to 2.3 eV too high. Nine of the alloy channels weren't compared, SiGe among them. The channel's gap, which the barrier for electrons subtracts, is unchecked, as are the density, the permittivity and the bonds.", "properties": {}}, "caveats": ["By our own rule, a cell is partly crystallised if its cations' strongest Bragg peak is over half a perfect crystal's. Glassy ones have 0.15 to 0.4 of it, and some lie between.", "The hybrid's gaps of these glasses can miss those of real films by about 2 eV either way. Silica's is 9.9 eV against a measured 8.9 (Afanas'ev and Stesmans, 2000)."], "quench_ps": 13.8, "partly_crystallised": false, "density_g_cm3": 3.608, "optical_permittivity_zz": 2.623, "gap_ev": {"r2scan": 2.569, "hse06": 3.656, "dielectric_dependent_pbe0": 5.678, "dielectric_dependent_pbe0_with_vibrations": 5.486}, "cations": {"Si": {"anions_around": 4.0, "median_bond_angstrom": 1.624}, "Sn": {"anions_around": 4.947, "median_bond_angstrom": 1.986}}, "largest_force_left_ev_angstrom": 0.391, "structure_from_learned_potential": {"lattice_angstrom": [[12.389, 0.0, 0.0], [0.0, 12.389, 0.0], [0.0, 0.0, 12.389]], "sites_fractional": [["O", 0.5314, 0.934, 0.8272], ["O", 0.5668, 0.7809, 0.2015], ["O", 0.8914, 0.9727, 0.591], ["O", 0.3663, 0.1109, 0.5656], ["Sn", 0.2282, 0.5561, 0.2033], ["Sn", 0.0833, 0.2631, 0.0098], ["Si", 0.8967, 0.9543, 0.7198], ["Sn", 0.9615, 0.6547, 0.2591], ["O", 0.2692, 0.9195, 0.5377], ["O", 0.7894, 0.8931, 0.7611], ["O", 0.7266, 0.1972, 0.3794], ["Sn", 0.7146, 0.7756, 0.1332], ["O", 0.3022, 0.5584, 0.5562], ["O", 0.7253, 0.1483, 0.8518], ["O", 0.7441, 0.9287, 0.1647], ["Sn", 0.7571, 0.7783, 0.8643], ["Si", 0.4611, 0.5277, 0.8718], ["O", 0.4472, 0.382, 0.4037], ["O", 0.9435, 0.3718, 0.5347], ["Si", 0.2941, 0.9668, 0.2855], ["O", 0.5247, 0.5813, 0.2775], ["Si", 0.1681, 0.8838, 0.4638], ["O", 0.6232, 0.7488, 0.7504], ["Si", 0.5372, 0.9001, 0.9539], ["O", 0.2411, 0.7776, 0.0164], ["O", 0.4318, 0.8368, 0.9993], ["Si", 0.3773, 0.991, 0.5138], ["O", 0.7557, 0.5684, 0.6383], ["O", 0.9389, 0.4969, 0.257], ["O", 0.0584, 0.361, 0.8872], ["O", 0.4788, 0.9352, 0.5757], ["O", 0.3735, 0.623, 0.8607], ["O", 0.9121, 0.2259, 0.9188], ["Si", 0.9232, 0.2543, 0.5933], ["O", 0.5396, 0.5126, 0.7696], ["O", 0.6429, 0.3487, 0.4969], ["O", 0.0933, 0.108, 0.0167], ["O", 0.8977, 0.0523, 0.3898], ["O", 0.8505, 0.0247, 0.9758], ["Sn", 0.4147, 0.633, 0.4782], ["Sn", 0.2702, 0.7418, 0.8633], ["Sn", 0.8517, 0.1672, 0.2854], ["O", 0.9933, 0.7151, 0.6238], ["O", 0.6337, 0.8117, 0.9729], ["O", 0.8354, 0.7963, 0.0041], ["O", 0.3815, 0.9979, 0.3791], ["O", 0.7417, 0.609, 0.8719], ["O", 0.5825, 0.2465, 0.0322], ["Sn", 0.5834, 0.1388, 0.9175], ["O", 0.0685, 0.9633, 0.483], ["Sn", 0.306, 0.4072, 0.0133], ["Si", 0.9432, 0.3263, 0.8355], ["O", 0.4378, 0.7452, 0.3708], ["O", 0.9079, 0.0707, 0.7769], ["O", 0.488, 0.7078, 0.6034], ["O", 0.2256, 0.0711, 0.2411], ["O", 0.3373, 0.9053, 0.1773], ["Sn", 0.6883, 0.53, 0.0019], ["Si", 0.0349, 0.4497, 0.5851], ["O", 0.1188, 0.6631, 0.2367], ["Sn", 0.4882, 0.8407, 0.7038], ["Sn", 0.4825, 0.1823, 0.6446], ["O", 0.9952, 0.156, 0.5475], ["Si", 0.6759, 0.2955, 0.1115], ["O", 0.2044, 0.887, 0.3381], ["O", 0.7973, 0.2285, 0.5824], ["O", 0.1296, 0.7124, 0.7979], ["Sn", 0.8575, 0.5515, 0.7587], ["O", 0.9994, 0.5041, 0.6962], ["O", 0.9599, 0.287, 0.3104], ["O", 0.9419, 0.0763, 0.1822], ["Sn", 0.0965, 0.0366, 0.1564], ["Si", 0.0179, 0.7532, 0.7473], ["O", 0.7643, 0.2125, 0.1563], ["O", 0.9475, 0.7019, 0.4118], ["Si", 0.6954, 0.2264, 0.5002], ["O", 0.0035, 0.8823, 0.7523], ["O", 0.0458, 0.3593, 0.1293], ["O", 0.7388, 0.3887, 0.0418], ["O", 0.3094, 0.554, 0.3458], ["Si", 0.4807, 0.7023, 0.2527], ["Si", 0.9607, 0.0371, 0.4999], ["Sn", 0.6057, 0.6091, 0.6653], ["Si", 0.0142, 0.3892, 0.2522], ["Si", 0.0341, 0.6882, 0.5047], ["Si", 0.5226, 0.3938, 0.5121], ["O", 0.6071, 0.1471, 0.5553], ["O", 0.537, 0.5266, 0.5272], ["O", 0.8496, 0.4172, 0.8413], ["O", 0.4828, 0.1719, 0.8005], ["Si", 0.3442, 0.8069, 0.0918], ["O", 0.2426, 0.2685, 0.0171], ["O", 0.3964, 0.4139, 0.8877], ["Sn", 0.4863, 0.4307, 0.2583], ["O", 0.7183, 0.617, 0.1259], ["O", 0.2142, 0.5324, 0.0473], ["O", 0.5517, 0.0158, 0.0118], ["O", 0.3562, 0.4321, 0.168], ["O", 0.1436, 0.7571, 0.4875], ["Si", 0.8469, 0.1129, 0.8851], ["O", 0.1495, 0.3864, 0.5665], ["O", 0.958, 0.2775, 0.7166], ["O", 0.0664, 0.5558, 0.5013], ["O", 0.6103, 0.3538, 0.2107], ["Sn", 0.2123, 0.4766, 0.4514], ["O", 0.8668, 0.7655, 0.2081], ["O", 0.5312, 0.5431, 0.9829], ["Sn", 0.8871, 0.9296, 0.0977], ["O", 0.9128, 0.697, 0.808], ["O", 0.4607, 0.3363, 0.6102], ["O", 0.138, 0.4313, 0.3048], ["O", 0.3378, 0.8309, 0.7552], ["O", 0.0429, 0.8947, 0.1157], ["O", 0.3732, 0.6976, 0.1671]]}, "structure_after_r2scan": {"lattice_angstrom": [[12.123, 0.407, -0.179], [0.407, 12.576, -0.246], [-0.179, -0.246, 12.112]], "sites_fractional": [["O", 0.5219, 0.9303, 0.8199], ["O", 0.5918, 0.7608, 0.2227], ["O", 0.8826, 0.9838, 0.5909], ["O", 0.3653, 0.102, 0.5694], ["Sn", 0.1885, 0.5177, 0.1831], ["Sn", 0.1242, 0.2653, 0.004], ["Si", 0.8853, 0.9617, 0.7218], ["Sn", 0.926, 0.6394, 0.2392], ["O", 0.2839, 0.9016, 0.5395], ["O", 0.781, 0.9003, 0.7607], ["O", 0.7145, 0.1509, 0.3791], ["Sn", 0.7207, 0.7871, 0.1344], ["O", 0.3119, 0.5851, 0.5386], ["O", 0.6972, 0.1545, 0.8614], ["O", 0.7323, 0.9427, 0.159], ["Sn", 0.7634, 0.7839, 0.8624], ["Si", 0.4936, 0.5276, 0.883], ["O", 0.4035, 0.395, 0.4127], ["O", 0.9704, 0.3731, 0.548], ["Si", 0.282, 0.9652, 0.2882], ["O", 0.5085, 0.5891, 0.3099], ["Si", 0.1672, 0.8826, 0.4728], ["O", 0.644, 0.7401, 0.7437], ["Si", 0.5289, 0.9067, 0.9502], ["O", 0.2419, 0.7686, 0.0024], ["O", 0.4256, 0.8449, 0.9922], ["Si", 0.3813, 0.9817, 0.5142], ["O", 0.7779, 0.5416, 0.6458], ["O", 0.9232, 0.4809, 0.2451], ["O", 0.0548, 0.3253, 0.8729], ["O", 0.4938, 0.9306, 0.5718], ["O", 0.3637, 0.5811, 0.8887], ["O", 0.8824, 0.2313, 0.9321], ["Si", 0.9132, 0.2737, 0.6008], ["O", 0.5462, 0.5258, 0.7641], ["O", 0.6012, 0.3169, 0.4613], ["O", 0.1152, 0.1153, 0.0142], ["O", 0.9297, 0.069, 0.3981], ["O", 0.8374, 0.0285, 0.9776], ["Sn", 0.4304, 0.6429, 0.4647], ["Sn", 0.2826, 0.7204, 0.8519], ["Sn", 0.8496, 0.1685, 0.2951], ["O", 0.9801, 0.7214, 0.6139], ["O", 0.6339, 0.82, 0.9734], ["O", 0.8425, 0.7997, 0.0065], ["O", 0.3779, 0.9918, 0.3791], ["O", 0.7606, 0.6187, 0.8764], ["O", 0.5573, 0.2481, 0.0649], ["Sn", 0.5585, 0.1517, 0.9357], ["O", 0.0814, 0.9723, 0.5229], ["Sn", 0.3245, 0.4199, 0.9776], ["Si", 0.9232, 0.3225, 0.8575], ["O", 0.4205, 0.7637, 0.3642], ["O", 0.8886, 0.0785, 0.7818], ["O", 0.5347, 0.7092, 0.5709], ["O", 0.2164, 0.0743, 0.2464], ["O", 0.3194, 0.8999, 0.175], ["Sn", 0.73, 0.5283, 0.0026], ["Si", 0.0616, 0.4538, 0.5914], ["O", 0.0801, 0.6371, 0.1919], ["Sn", 0.5083, 0.8309, 0.6919], ["Sn", 0.4788, 0.1781, 0.6515], ["O", 0.9882, 0.1635, 0.5868], ["Si", 0.6574, 0.3093, 0.1279], ["O", 0.1892, 0.8989, 0.3436], ["O", 0.7934, 0.263, 0.5451], ["O", 0.1415, 0.7163, 0.7723], ["Sn", 0.882, 0.5514, 0.7736], ["O", 0.0273, 0.504, 0.711], ["O", 0.9607, 0.2805, 0.312], ["O", 0.9335, 0.0787, 0.1812], ["Sn", 0.091, 0.0426, 0.148], ["Si", 0.0184, 0.7594, 0.7382], ["O", 0.7565, 0.2339, 0.1751], ["O", 0.9373, 0.6757, 0.4009], ["Si", 0.6833, 0.2134, 0.4915], ["O", 0.9976, 0.8869, 0.7541], ["O", 0.062, 0.3477, 0.1317], ["O", 0.7095, 0.3843, 0.0393], ["O", 0.2931, 0.55, 0.3135], ["Si", 0.4821, 0.711, 0.2551], ["Si", 0.9681, 0.0488, 0.5217], ["Sn", 0.6257, 0.5971, 0.6566], ["Si", 0.0091, 0.3778, 0.2536], ["Si", 0.0286, 0.6848, 0.4954], ["Si", 0.5007, 0.3857, 0.5157], ["O", 0.6212, 0.1474, 0.5812], ["O", 0.5375, 0.5089, 0.5328], ["O", 0.8679, 0.4427, 0.8929], ["O", 0.458, 0.1736, 0.8082], ["Si", 0.3427, 0.8057, 0.0826], ["O", 0.2789, 0.2752, 0.9712], ["O", 0.467, 0.4052, 0.9095], ["Sn", 0.4547, 0.446, 0.266], ["O", 0.7758, 0.6226, 0.1269], ["O", 0.1871, 0.5001, 0.0185], ["O", 0.5315, 0.0222, 0.0114], ["O", 0.3464, 0.4257, 0.1464], ["O", 0.1296, 0.7613, 0.478], ["Si", 0.8252, 0.1202, 0.8933], ["O", 0.1836, 0.396, 0.5677], ["O", 0.892, 0.31, 0.7286], ["O", 0.0795, 0.5577, 0.5082], ["O", 0.5969, 0.3837, 0.2269], ["Sn", 0.2334, 0.4788, 0.4449], ["O", 0.867, 0.7862, 0.2221], ["O", 0.57, 0.575, 0.982], ["Sn", 0.8823, 0.9348, 0.1005], ["O", 0.9244, 0.7033, 0.8082], ["O", 0.451, 0.3309, 0.6181], ["O", 0.1305, 0.4224, 0.3103], ["O", 0.3766, 0.7634, 0.74], ["O", 0.0451, 0.9039, 0.0993], ["O", 0.3961, 0.7027, 0.1493]]}, "run_times": ["r²SCAN and HSE06 on the channel's crystal in our DFT code (8 atoms): 91 s on 16 vCPUs (AMD EPYC).", "melt, quench and vibrations of the glass with PET-MAD, 6 runs (114 atoms): 2,376 to 2,597 s each on 4 vCPUs (AMD EPYC).", "r²SCAN relaxation of the glass in our DFT code, 6 runs (114 atoms): 171 to 1,532 s each on 16 vCPUs (AMD EPYC, Intel Xeon).", "levels of the glass in our DFT code, once with HSE06 and twice with dielectric-dependent PBE0, 6 runs (114 atoms): 334 to 746 s each on 16 vCPUs (AMD EPYC, Intel Xeon).", "melt and quench of the insulator on the channel with PET-MAD, 10 runs (256 atoms): 455 to 1,346 s each on 16 vCPUs (AMD EPYC, Intel Xeon).", "r²SCAN relaxation of the stack in our DFT code, 10 runs (256 atoms): 299 to 738 s each on 16 vCPUs (AMD EPYC, Intel Xeon)."]}